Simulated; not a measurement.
{"formula": "CuInTe2", "space_group": "I-42d", "property": "the elastic constants, and the bulk, shear and Young's moduli, in a hybrid", "method": {"name": "small strains in a hybrid, starting from the crystal as relaxed in r²SCAN0", "program": "dft", "run_in": "r²SCAN0", "as_run": ["The DFT code strained the relaxed crystal in r²SCAN0. Its stresses are corrected for a coarse k-mesh by runs of r²SCAN."], "in_general": "The crystal is strained slightly along each independent direction, in the hybrid that relaxed it and its own magnetic order. Each cell's atoms are relaxed on a coarse k-mesh, and r²SCAN's change of stress on a fine one corrects for that, except in a magnetic or correlated insulator, or where a strain nearly closes r²SCAN's gap. The moduli are Hill's means at 0 K. The DFT code relaxes the crystal and each strained cell's atoms, and gives the stresses. Our own scripts combine them and fit the constants."}, "notes": ["The DFT code strained the relaxed crystal in r²SCAN0. Its stresses are corrected for a coarse k-mesh by runs of r²SCAN."], "values": {"bulk_modulus_in_GPa": 50, "shear_modulus_in_GPa": 23, "Young's_modulus_in_GPa": 59}, "structure": {"cell": {"a": 6.218, "c": 12.459}, "sites": [["Cu", "4a", 0, 0, 0], ["In", "4b", 0, 0, 0.5], ["Te", "8d", 0.2233, 0.25, 0.125]], "relaxed_in": "r²SCAN0", "starting_structure": "a measured one from the Crystallography Open Database"}, "notes_on_the_results": {"notes": ["Elastic constants in GPa (atoms relaxed under strains of about 1%, x along a and y in the plane of a and b): C₁₁ = 68.6, C₁₂ = 40.3, C₁₃ = 40.2, C₃₃ = 69.1, C₄₄ = 31.2, C₆₆ = 31.1.", "A polycrystal, by Hill's mean: bulk modulus 49.8 GPa, shear modulus 22.8 GPa, Young's modulus 59.3 GPa, Poisson's ratio 0.30.", "Held at the hybrid's lattice and not its own, and with its atoms relaxed, r²SCAN gives a bulk modulus of 50.8 GPa and a shear modulus of 21.9 GPa."]}, "run_times": {"this_calculation": ["r²SCAN relaxation in a fixed cell for the elastic constants, 5 runs (8 atoms, 245 k-points): from 38 s (4 steps) to 71 s (5 steps) on 16 vCPUs (AMD EPYC), summing to 4.0 min.", "r²SCAN0 relaxation in a fixed cell for the elastic constants, 4 runs (8 atoms, 32 k-points): from 4.1 min (3 steps) to 7.6 min (4 steps) on 16 vCPUs (AMD EPYC), summing to 23 min.", "r²SCAN single point for the elastic constants, 8 runs (8 atoms): from 6 s (32 k-points) to 28 s (245 k-points) on 4 vCPUs (AMD EPYC), summing to 2.0 min.", "Together these used 7.4 vCPU-hours."]}}